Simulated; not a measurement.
{"reaction": "[TeO(OH)₅]⁻ + C₃H₄O₄ ⇌ [Te(C₃H₂O₄)(OH)₅]⁻ + H₂O", "what": "Exchange of hydroxide, oxide or water for C₃H₄O₄, to give Te(VI) with 1 × malonate, at a net charge of −1", "ligand": {"name": "malonate", "as_a_neutral_molecule": "C₃H₄O₄", "SMILES_without_its_movable_protons,_and_with_its_donors_numbered": "[O-:1]C(=[O:2])CC([O-:3])=[O:4]"}, "about": "An equilibrium in water at 25 °C and infinite dilution, of the sort that decides what wet etches, cleans and polishes dissolve and keep in solution. A complex here has one central atom, and is given in its lowest form found, with whatever number of bound waters that has. Ions and ligands are crossed to fill series, so many of these species would really precipitate, polymerise or react further, or form too slowly to be seen, and none of that is considered.", "series": ["Exchange of hydroxide, oxide or water for C₃H₄O₄, to give M(VI) with 1 × malonate, at a net charge of −1", "Exchange of hydroxide, oxide or water for L, with a charge of 0, to give Te(VI) with 1 × L, at a net charge of −1", "Exchange of hydroxide, oxide or water for C₃H₄O₄, to give Te(VI) with n × malonate, at a net charge of −1", "Exchange of hydroxide, oxide or water for C₃H₄O₄, to give Te(VI) with 1 × malonate, at a net charge of q"], "method": {"solvent": "There are two models of the water, both inside a continuum. The fuller one gives each solute 12 explicit outer waters, beyond any that are bound to its centre. The other has no outer waters. The continuum has no hydrogen bonds, and hydrates small or highly charged ions too weakly, so without outer waters a reaction that neutralises charge is often too favourable by many powers of ten.", "structures": "The learned potential OrbMol-v2, with a cheap continuum and corrections from DFT, searched the number of bound waters, the donors, the protons' places, the shape and the conformation. The lowest forms were then relaxed in B3LYP-D4 by PySCF, in C-PCM water with SMD's radii, with def2-SVP on H to F, def2-TZVP on heavier atoms (less the main groups' f functions), and diffuse functions on N, chalcogens and halogens. They were ranked by their free energy in ωB97M-V, the main method, less 8 kJ/mol for each bound water, which is our estimate of its gain from outer waters. The lowest was given outer waters, as were any close second and any likely form with one or two more bound waters, which may last only among outer ones. The lowest of those was then taken, by that method and the potential's vibrations, or by DFT's own where those were in doubt. It's used in every method. The model with no outer waters uses the form from which that cluster was begun, which needn't be its own lowest. Except under its clusters, a species is described below as it is with no outer waters.", "outer_waters": "The learned potential searched about 250 arrangements of the outer waters on that form, and B3LYP-D4 relaxed the whole of the likeliest cluster in which the solute keeps its protons and ligands. Its vibrations are from one-sided differences of DFT's forces, less the potential's estimate of their anharmonic error. A solute X has the chemical potential of X(H₂O)₁₂, less that of (H₂O)₁₂ at a twelfth of the liquid's concentration. One minimum so stands for the liquid's many arrangements. Bound waters may come off as it relaxes, which leaves more than 12 outer ones, and those further ones are subtracted at water's own chemical potential. The solute's conformation isn't searched again among the waters, so it may keep an inner hydrogen bond that they would really open. A free ligand, or an ion with only water's ligands, usually has the mean of two or three independent searches. Any CCSD(T) value with outer waters is ωB97M-V's, plus what CCSD(T) changes in the reaction without them, in which each proton is for this counted as H₃O⁺ less H₂O. There is none if a species has another form among the waters.", "free_energies": "All methods share the terms for nuclear motion: a rigid rotor with B3LYP-D4's unscaled harmonic vibrations, from differences of its forces, with Grimme's free-rotor entropy for modes under about 100 cm⁻¹. Small imaginary wavenumbers, which waters' nearly free turns often give, count as real. The terms include the spin's multiplicity and the symmetry number, which for a complex and its clusters is that of its donors on the nearest ideal polyhedron, halved if it's chiral and its ligand isn't. A linear complex has the whole molecule's, if that is larger. Other forms, conformers and orbital degeneracy aren't counted. Solutes are at 1 mol/L, and water is the pure liquid.", "open_forms": "Where one of the free ligand's lowest forms was closed by a hydrogen bond from an acidic OH, its open conformers were searched too, and the lowest was also given outer waters, unless it lay far higher.", "energies": "Final energies are single points by PySCF, in the def2-TZVPD basis with density fitting, in SMD's continuum of water at 25 °C, with SMD18's radii for Br and I and at least 2 Å for each metal. Elements past Kr have def2's scalar-relativistic core potentials, and there is no other relativity, no spin–orbit coupling and no counterpoise correction. The second continuum is C-PCM, with 1.2 times the van der Waals radii (1.32 Å for H, and at least 2.4 Å for metals) and no surface tensions. The values in a vacuum are on the same structures. There most ions with two or more negative charges don't bind their last electrons, which only the basis holds in. CCSD(T) is a composite estimate of its basis limit in a vacuum, with ωB97M-V's solvation energy added: Hartree–Fock in quadruple zeta, MP2's correlation extrapolated from triple and quadruple zeta (both by PySCF), and Psi4's DLPNO-CCSD(T) less its local MP2 in triple zeta, with its normal cut-offs, but for a tight one on pairs and looser ones on triples. The bases are jun-cc-pV(n+d)Z for H, B to F and Al to Cl, cc-pwCVnZ for the d block, and aug-cc-pwCVnZ less its highest diffuse shell for the heavier p block, with core potentials from Cu on. The d block's outer cores and the heavier p block's d shells are correlated, and other cores are frozen. On 14 small reactions of ours, the local approximation was 0.014 eV (0.6% of their mean size) from canonical CCSD(T) on average, and at most 0.04 eV (3%), and bound every complex a little too weakly.", "water": "With outer waters, a water molecule's chemical potential is the step from (H₂O)₁₂ to (H₂O)₁₃, by the means of about 16 searches of each. Without them, it's that of one molecule in the continuum, at 55.34 mol/L.", "properties": "Charges, spins and Wiberg's bond orders are of ωB97M-V's orbitals in SMD, in intrinsic atomic orbitals that are built on the free atoms' Hartree–Fock orbitals. The frontier levels are that calculation's too, where the lowest empty one is often a diffuse state, and the dipole is about the centre of mass.", "tests": "Of 464 species that were searched again with twice the starts, 13 came out over 14 kJ/mol lower with outer waters, which is 2.5 powers of ten in a constant, and 13 as much higher. The largest fall was 25 kJ/mol. Of 925 searches of outer waters on ions that had several, 1 ended over 25 kJ/mol above their middle one, or the lower of two. Such a stray is left out, but wouldn't be noticed in a complex with a ligand, which nearly always has only one. In 189 reactions with no outer waters, ωB97M-V/def2-QZVPPD was 2.9 kJ/mol from the main method on average (4.2% of their free energies' mean size). In 189 reactions with no outer waters, ωB97M-V by Psi4 was 0.9 kJ/mol from the main method on average (1.3% of their free energies' mean size).", "runs": "The runs below include those on rival forms, whose warnings needn't apply to the forms that are used."}, "results": [{"model": "with 12 outer waters", "equation": "[TeO(OH)₅]⁻ + C₃H₄O₄ ⇌ [Te(C₃H₂O₄)(OH)₅]⁻ + H₂O", "known_error": "We found too few measured constants of this sort to check it. As a rough guide, this is the check of our binding constants. Against 553 binding constants that were measured, or follow from measured constants, ωB97M-V's values with 12 outer waters were 2.5 powers of ten off on average (50% of their mean size), with a mean error of +1.8.", "scatter": "Independent searches of one solute's outer waters scatter by about 6 kJ/mol, which here is a standard deviation of about 1.3 in the value.", "log₁₀ K of exchange": {"ωB97M-V": -0.7, "PBE0-D3(BJ)": 0.1, "r²SCAN-D4": -1.3, "CCSD(T)": -1.2}, "agreement": "The 4 methods differ in sign, and span 1.4. They share the structures and the model of the water, whose errors aren't in that spread."}, {"model": "with no outer waters", "equation": "[TeO(OH)₅]⁻ + C₃H₄O₄ ⇌ [Te(C₃H₂O₄)(OH)₅]⁻ + H₂O", "known_error": "We found too few measured constants of this sort to check it. As a rough guide, this is the check of our binding constants. Against 553 binding constants that were measured, or follow from measured constants, ωB97M-V's values with no outer waters were 9.3 powers of ten off on average (185% of their mean size), with a mean error of +9.3.", "log₁₀ K of exchange": {"ωB97M-V": 2.0, "PBE0-D3(BJ)": 3.0, "r²SCAN-D4": 3.4, "LC-ωPBE-D3(BJ)": 2.2, "CCSD(T)": 1.5}, "agreement": "The 5 methods agree in sign, and span 1.9, or 95% of ωB97M-V's value. They share the structures and the model of the water, whose errors aren't in that spread.", "in_another_continuum": {"ωB97M-V in C-PCM": 3.0}}], "free_energy's_parts_kJ_per_mol": {"ωB97M-V energy in a vacuum": -96.9, "ωB97M-V SMD solvation": 63.1, "B3LYP-D4 nuclear motion, with spin and symmetry": 22.5, "total with no outer waters": -11.3, "ωB97M-V change to the model with outer waters": 15.3, "total with 12 outer waters": 4.0}, "species": [{"species": "[TeO(OH)₅]⁻", "spin": "singlet", "coordination_number": 6, "shape": "octahedral", "opposite_each_other": ["O and OH", "OH and OH", "OH and OH"], "bonds_to_the_centre": [{"donor": "O", "B3LYP-D4_lengths_Å": [1.851], "ωB97M-V_bond_orders": [0.93]}, {"donor": "OH", "B3LYP-D4_lengths_Å": [1.999, 1.999, 2.008, 2.012, 2.021], "ωB97M-V_bond_orders": [0.56, 0.56, 0.55, 0.54, 0.54]}], "ωB97M-V_charges_e": {"Te": 2.78, "OH, on average": -0.52, "O": -1.17}, "most_positive_proton": {"on": "O", "ωB97M-V_charge_e": 0.404, "B3LYP-D4_bond_length_Å": 0.974}, "ωB97M-V_levels_eV": {"highest filled": -10.301, "lowest empty": -0.011}, "ωB97M-V_dipole_D": 10.99, "ωB97M-V_SMD_solvation_energy_kJ_per_mol": -340.0, "CCSD_T1_diagnostic": 0.016, "B3LYP-D4_zero_point_energy_kJ_per_mol": 181.6, "symmetry_number": 4, "searched": {"relaxations by the learned potential": 264, "constitutions ranked by DFT": 10, "forms that DFT began to relax": 6}, "its_clusters_with_outer_waters": [{"hydrogen_bonds_given_to_the_outer_waters": 5, "hydrogen_bonds_taken_from_them": 8, "ωB97M-V_charge_on_them_e": -0.22, "B3LYP-D4_bonds_to_the_centre_Å": {"O": [1.887], "OH": [1.968, 1.979, 1.999, 2.007, 2.013]}, "ωB97M-V_chemical_potential_less_that_with_no_outer_waters_kJ_per_mol": -8.5}, {"hydrogen_bonds_given_to_the_outer_waters": 5, "hydrogen_bonds_taken_from_them": 8, "ωB97M-V_charge_on_them_e": -0.25, "B3LYP-D4_bonds_to_the_centre_Å": {"O": [1.888], "OH": [1.976, 1.988, 1.989, 1.99, 2.001]}, "ωB97M-V_chemical_potential_less_that_with_no_outer_waters_kJ_per_mol": -16.5}, {"hydrogen_bonds_given_to_the_outer_waters": 4, "hydrogen_bonds_taken_from_them": 7, "ωB97M-V_charge_on_them_e": -0.25, "B3LYP-D4_bonds_to_the_centre_Å": {"O": [1.877], "OH": [1.972, 1.984, 1.988, 2.008, 2.011]}, "ωB97M-V_chemical_potential_less_that_with_no_outer_waters_kJ_per_mol": -9.2}]}, {"species": "C₃H₄O₄", "spin": "singlet", "the_ligands'_movable_protons_are_on": {"carboxyl O": 2}, "most_positive_proton": {"on": "O", "ωB97M-V_charge_e": 0.434, "B3LYP-D4_bond_length_Å": 0.977}, "ωB97M-V_most_negative_donor's_charge_e": -0.59, "ωB97M-V_levels_eV": {"highest filled": -10.992, "lowest empty": 0.852}, "ωB97M-V_dipole_D": 4.01, "ωB97M-V_SMD_solvation_energy_kJ_per_mol": -56.5, "CCSD_T1_diagnostic": 0.0157, "B3LYP-D4_zero_point_energy_kJ_per_mol": 200.4, "symmetry_number": 1, "searched": {"relaxations by the learned potential": 352, "constitutions ranked by DFT": 2, "forms that DFT began to relax": 8}, "other_forms": [{"form": "C₃H₄O₄", "spin": "singlet", "the_ligands'_movable_protons_are_on": {"carboxyl O": 2}, "conformation": "closed by a hydrogen bond from an acidic OH to another of its oxygens", "free_energy_above_it_with_no_outer_waters_kJ_per_mol": {"ωB97M-V": -3.6, "PBE0-D3(BJ)": -7.9, "r²SCAN-D4": -8.0, "LC-ωPBE-D3(BJ)": -5.3}}], "forms_compared_with_outer_waters": {"about": "Each is from its own search, and as DFT left it. Their free energies are by ωB97M-V and the learned potential's vibrations, and are unsure by about 10 kJ/mol. ", "forms": [{"form": "C₃H₄O₄", "spin": "singlet", "the_ligands'_movable_protons_are_on": {"carboxyl O": 2}, "free_energy_kJ_per_mol": 0}, {"form": "C₃H₄O₄", "spin": "singlet", "the_ligands'_movable_protons_are_on": {"carboxyl O": 2}, "conformation": "closed by a hydrogen bond from an acidic OH to another of its oxygens", "free_energy_kJ_per_mol": 7}]}, "its_clusters_with_outer_waters": [{"hydrogen_bonds_given_to_the_outer_waters": 2, "hydrogen_bonds_taken_from_them": 4, "ωB97M-V_charge_on_them_e": 0.11, "ωB97M-V_chemical_potential_less_that_with_no_outer_waters_kJ_per_mol": 4.6}, {"hydrogen_bonds_given_to_the_outer_waters": 2, "hydrogen_bonds_taken_from_them": 5, "ωB97M-V_charge_on_them_e": 0.05, "ωB97M-V_chemical_potential_less_that_with_no_outer_waters_kJ_per_mol": -3.6}, {"hydrogen_bonds_given_to_the_outer_waters": 2, "hydrogen_bonds_taken_from_them": 3, "ωB97M-V_charge_on_them_e": 0.13, "ωB97M-V_chemical_potential_less_that_with_no_outer_waters_kJ_per_mol": 4.9}]}, {"species": "[Te(C₃H₂O₄)(OH)₅]⁻", "spin": "singlet", "coordination_number": 6, "shape": "octahedral", "opposite_each_other": ["OH and OH", "OH and OH", "OH and carboxyl O of C₃H₂O₄"], "bonds_to_the_centre": [{"donor": "carboxyl O of C₃H₂O₄", "B3LYP-D4_lengths_Å": [2.078], "ωB97M-V_bond_orders": [0.43]}, {"donor": "OH", "B3LYP-D4_lengths_Å": [1.935, 1.95, 1.961, 1.962, 1.972], "ωB97M-V_bond_orders": [0.68, 0.64, 0.64, 0.62, 0.61]}], "ωB97M-V_charges_e": {"Te": 2.81, "C₃H₂O₄": -1.42, "OH, on average": -0.48}, "most_positive_proton": {"on": "O", "ωB97M-V_charge_e": 0.421, "B3LYP-D4_bond_length_Å": 0.975}, "ωB97M-V_levels_eV": {"highest filled": -9.853, "lowest empty": -0.581}, "ωB97M-V_dipole_D": 17.71, "ωB97M-V_SMD_solvation_energy_kJ_per_mol": -302.6, "CCSD_T1_diagnostic": 0.0164, "B3LYP-D4_zero_point_energy_kJ_per_mol": 320.6, "symmetry_number": 4, "searched": {"relaxations by the learned potential": 440, "constitutions ranked by DFT": 43, "forms that DFT began to relax": 10}, "other_forms": [{"form": "[TeO(C₃H₂O₄)(OH)₃]⁻", "spin": "singlet", "shape": "octahedral", "donors": {"carboxyl O of C₃H₂O₄": 2, "OH": 3, "O": 1}, "free_energy_above_it_with_no_outer_waters_kJ_per_mol": {"ωB97M-V": 9.7, "PBE0-D3(BJ)": 9.2, "r²SCAN-D4": 9.7, "LC-ωPBE-D3(BJ)": 8.3}}], "B3LYP-D4_harmonic_wavenumbers_cm⁻¹": "38 54 88 107 140 165 178 188 200 213 220 240 251 253 267 279 293 296 318 425 494 554 568 585 595 601 611 634 642 707 783 798 912 960 978 1011 1033 1046 1152 1210 1248 1261 1291 1388 1407 1588 1675 2932 3083 3152 3308 3718 3726 3734", "B3LYP-D4_atoms_Å": "Te 0.000 0.000 0.000; O -2.493 -0.255 -2.935; C -2.281 -1.229 -3.717; O -3.108 -1.689 -4.534; C -0.896 -1.928 -3.684; C 0.056 -1.184 -2.795; O -0.144 -1.424 -1.507; O 0.887 -0.383 -3.216; H -1.050 -2.951 -3.310; H -0.500 -1.977 -4.706; O -1.436 0.971 -0.861; O -1.356 -1.085 0.913; O -0.020 1.398 1.359; O 1.427 0.950 -0.951; O 1.325 -1.120 0.938; H 1.452 0.583 -1.875; H -0.929 -1.806 1.411; H 0.661 1.216 2.032; H -1.796 0.457 -1.656; H 2.220 -0.893 0.622", "its_clusters_with_outer_waters": [{"hydrogen_bonds_given_to_the_outer_waters": 3, "hydrogen_bonds_taken_from_them": 7, "ωB97M-V_charge_on_them_e": -0.15, "B3LYP-D4_bonds_to_the_centre_Å": {"carboxyl O of C₃H₂O₄": [2.074], "OH": [1.929, 1.952, 1.954, 1.957, 1.975]}, "ωB97M-V_chemical_potential_less_that_with_no_outer_waters_kJ_per_mol": -3.2}], "the_first_cluster's_B3LYP-D4_atoms_Å": "Te 0.000 0.000 0.000; O -3.004 -0.221 -2.458; C -2.983 -1.269 -3.161; O -3.994 -1.797 -3.694; C -1.635 -1.970 -3.416; C -0.512 -1.233 -2.738; O -0.509 -1.415 -1.429; O 0.270 -0.497 -3.331; H -1.709 -2.996 -3.026; H -1.461 -2.018 -4.499; O -1.497 1.083 -0.634; O -1.212 -0.973 1.181; O 0.365 1.376 1.302; O 1.210 0.931 -1.253; O 1.443 -1.219 0.514; H 1.078 0.525 -2.149; H -1.178 -1.973 1.050; H 0.745 0.994 2.155; H -2.030 0.574 -1.307; H 2.216 -0.732 0.954; O -1.813 2.534 2.689; H -2.447 1.774 2.657; H -1.098 2.247 2.085; O -5.648 0.638 1.001; H -6.054 1.467 1.296; H -5.553 0.736 0.016; O 1.265 -3.848 -0.256; H 1.894 -4.380 0.254; H 1.455 -2.914 -0.007; O -0.327 2.223 4.956; H -0.919 2.401 4.177; H 0.043 3.085 5.197; O 3.424 0.024 1.726; H 3.560 0.782 1.105; H 2.919 0.387 2.479; O -5.369 0.902 -1.680; H -5.995 0.344 -2.192; H -4.492 0.534 -1.956; O -3.842 -4.067 -5.215; H -3.891 -3.247 -4.664; H -4.762 -4.259 -5.451; O -6.584 -1.010 -3.331; H -5.645 -1.281 -3.498; H -6.902 -0.673 -4.182; O 1.346 0.577 3.619; H 0.804 1.175 4.201; H 1.068 -0.324 3.847; O -1.229 -3.598 0.847; H -0.338 -3.818 0.473; H -1.271 -4.060 1.699; O -3.345 0.266 2.484; H -4.130 0.381 1.899; H -2.672 -0.207 1.950; O 3.605 1.890 -0.274; H 3.472 2.817 -0.025; H 2.751 1.608 -0.674"}], "run_times": ["a search by a learned potential (OrbMol-v2, with a cheap continuum), with single points by B3LYP-D4 in C-PCM water in PySCF, 3 runs (3 to 15 atoms): 18 to 197 s each on 8 vCPUs (AMD EPYC).", "relaxation of the likeliest forms by B3LYP-D4 in C-PCM water, in PySCF, 3 runs (12 to 20 atoms): 251 to 741 s each on 8 vCPUs (AMD EPYC).", "a search by a learned potential (OrbMol-v2, with a cheap continuum), with single points and forces by B3LYP-D4 in C-PCM water in PySCF, 2 runs (11 to 15 atoms): 111 to 156 s each on 8 vCPUs (AMD EPYC).", "relaxation of the likeliest forms by B3LYP-D4 in C-PCM water, in PySCF, 3 runs (3 to 11 atoms): 17 to 144 s each on 4 vCPUs (AMD EPYC).", "vibrations by B3LYP-D4 in C-PCM water, in PySCF, 4 runs (3 to 12 atoms): 5 to 364 s each on 4 vCPUs (AMD EPYC, Intel Xeon).", "def2-TZVPD single points in PySCF, in four functionals in SMD water, and in ωB97M-V also in C-PCM and a vacuum, 13 runs (3 to 20 atoms): 11 to 1,215 s each on 4 vCPUs (AMD EPYC, Intel Xeon).", "a search of outer waters by a learned potential (OrbMol-v2, with a cheap continuum), 10 runs (47 to 56 atoms): 768 to 1,262 s each on 32 vCPUs (AMD EPYC).", "relaxation with outer waters by B3LYP-D4 in C-PCM water, in PySCF, 10 runs (47 to 56 atoms): 398 to 1,853 s each on 16 vCPUs (AMD EPYC, Intel Xeon).", "vibrations with outer waters by B3LYP-D4 in C-PCM water, in PySCF, 12 runs (47 to 56 atoms): 1,199 to 2,318 s each on 32 vCPUs (AMD EPYC, Intel Xeon).", "def2-TZVPD single points in PySCF, in three functionals in SMD water, 9 runs (47 to 48 atoms): 655 to 1,094 s each on 16 vCPUs (AMD EPYC, Intel Xeon).", "a search by a learned potential (OrbMol-v2, with a cheap continuum), with single points and forces by B3LYP-D4 in C-PCM water in PySCF, 2 runs (23 atoms): 421 to 512 s each on 16 vCPUs (AMD EPYC).", "vibrations by B3LYP-D4 in C-PCM water, in PySCF, 2 runs (17 to 20 atoms): 370 to 588 s each on 16 vCPUs (AMD EPYC, Intel Xeon).", "def2-TZVPD single points in PySCF, in three functionals in SMD water (56 atoms): 1,143 s on 32 vCPUs (AMD EPYC)."]}